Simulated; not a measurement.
{"series": "Cl on Se in γ-InSe", "what_changes": "the dopant's concentration, and with it the shape of its ordered array", "about": "These values are gathered from the members' own records, and the series may have further members that aren't given here. A pair of members is compared in the methods that have both. The methods disagree on it if two put it in opposite orders, each by more than any stated margin, and it's otherwise too close to tell if one is within that margin. Signs are counted likewise. A percentage is null where the mean size is within the margin. Agreement between methods doesn't show that they're right.", "quantities": [{"quantity": "free electrons for each dopant, with holes negative", "methods_and_checks": ["Plane-wave PAW calculations in VASP 6.6.1 (our patched build) of ordered supercells with the undoped lattice, on r²SCAN's structures (with rVV10 in a layered host), with no spin–orbit coupling. Our own script unfolds their bands onto the host's."], "members": [{"member": "2% of the Se sites (3.4×10²⁰ cm⁻³)", "note": "It takes the site Se 3a, beside 3 In (in its layer's upper half, along z).", "r²SCAN": 1.0, "TASK": 1.0, "LAK": 1.0}, {"member": "3.12% of the Se sites (5.3×10²⁰ cm⁻³)", "note": "It takes the site Se 3a, beside 3 In (in its layer's upper half, along z).", "HSE06": 1.0, "r²SCAN": 1.0, "TASK": 1.0, "LAK": 1.0}, {"member": "6.25% of the Se sites (1.1×10²¹ cm⁻³)", "note": "It takes the site Se 3a, beside 3 In (in its layer's upper half, along z). In HSE06 and TASK it has a moment. In TASK its carriers are neither clearly free nor clearly bound. In HSE06, TASK and LAK a band edge isn't well defined.", "HSE06": 1.0, "r²SCAN": 1.0, "LAK": 1.0}], "agreement": {"margin": 0.15, "all methods": {"on_each_member's_sign": {"agree": 3, "disagree": 0}, "on_each_pair's_order": {"agree": 0, "disagree": 0, "too_close_to_tell": 3}}, "LAK against r²SCAN": {"on_each_member's_sign": {"agree": 3, "disagree": 0}, "on_each_pair's_order": {"agree": 0, "disagree": 0, "too_close_to_tell": 3}, "mean_difference": 0.0, "mean_absolute_difference_as_percent_of_the_mean_size": 0.0, "mean_absolute_difference_in_changes_between_members_as_percent_of_their_mean_size": null}, "TASK against r²SCAN": {"on_each_member's_sign": {"agree": 2, "disagree": 0}, "on_each_pair's_order": {"agree": 0, "disagree": 0, "too_close_to_tell": 1}, "mean_difference": 0.0, "mean_absolute_difference_as_percent_of_the_mean_size": 0.0, "mean_absolute_difference_in_changes_between_members_as_percent_of_their_mean_size": null}, "HSE06 against r²SCAN": {"on_each_member's_sign": {"agree": 2, "disagree": 0}, "on_each_pair's_order": {"agree": 0, "disagree": 0, "too_close_to_tell": 1}, "mean_difference": 0.0, "mean_absolute_difference_as_percent_of_the_mean_size": 0.0, "mean_absolute_difference_in_changes_between_members_as_percent_of_their_mean_size": null}}}, {"quantity": "the change in the gap between the host's band edges, at the undoped lattice, in eV", "methods_and_checks": ["Plane-wave PAW calculations in VASP 6.6.1 (our patched build) of ordered supercells with the undoped lattice, on r²SCAN's structures (with rVV10 in a layered host), with no spin–orbit coupling. Our own script unfolds their bands onto the host's. None of these functionals has the carriers' dynamical screening, which narrows a real doped crystal's gap, and only the hybrid has part of their exchange. The gap's narrowing by carriers missed our check: for Si in β-Ga₂O₃ and Zn in GaAs, HSE06 gave only about 12% of that inferred from measurements, and the meta-GGAs about 5%. For 11 isovalent dopants in tetrahedral hosts and In₂O₃, HSE06's change of gap, with the lattice free, always had the measured sign, and a median error of 0.02 eV, or 18% (15 to 34% in the meta-GGAs). It missed our check on the differences between one host's dopants. The array's shape matters. For 147 dopants in two shapes of cell, scaled to one concentration, r²SCAN's change of gap differed by a median of 0.012 eV (28% of it), and for one in ten by over 0.04 eV, or more than its own size. The edges are the host's own, at Z and at Z, and each is the mean of any states that the dopant splits, at one k-point of the cell. Its own states, a split-off one or another valley may lie further into the gap."], "members": [{"member": "2% of the Se sites (3.4×10²⁰ cm⁻³)", "note": "It takes the site Se 3a, beside 3 In (in its layer's upper half, along z).", "r²SCAN": -0.021, "TASK": -0.03, "LAK": -0.031}, {"member": "3.12% of the Se sites (5.3×10²⁰ cm⁻³)", "note": "It takes the site Se 3a, beside 3 In (in its layer's upper half, along z).", "HSE06": -0.046, "r²SCAN": -0.028, "TASK": -0.043, "LAK": -0.043}, {"member": "6.25% of the Se sites (1.1×10²¹ cm⁻³)", "note": "It takes the site Se 3a, beside 3 In (in its layer's upper half, along z). In HSE06 and TASK it has a moment. In TASK its carriers are neither clearly free nor clearly bound. In HSE06, TASK and LAK a band edge isn't well defined.", "r²SCAN": -0.119}], "agreement": {"margin": 0.01, "all methods": {"on_each_member's_sign": {"agree": 2, "disagree": 0}, "on_each_pair's_order": {"agree": 0, "disagree": 0, "too_close_to_tell": 1}}, "TASK against r²SCAN": {"on_each_member's_sign": {"agree": 2, "disagree": 0}, "on_each_pair's_order": {"agree": 0, "disagree": 0, "too_close_to_tell": 1}, "mean_difference": -0.012, "mean_absolute_difference_as_percent_of_the_mean_size": 49.0, "mean_absolute_difference_in_changes_between_members_as_percent_of_their_mean_size": null}, "LAK against r²SCAN": {"on_each_member's_sign": {"agree": 2, "disagree": 0}, "on_each_pair's_order": {"agree": 0, "disagree": 0, "too_close_to_tell": 1}, "mean_difference": -0.0125, "mean_absolute_difference_as_percent_of_the_mean_size": 51.0, "mean_absolute_difference_in_changes_between_members_as_percent_of_their_mean_size": null}}}, {"quantity": "the electrons' optical mass, in free electron masses", "methods_and_checks": ["Plane-wave PAW calculations in VASP 6.6.1 (our patched build) of ordered supercells with the undoped lattice, on r²SCAN's structures (with rVV10 in a layered host), with no spin–orbit coupling. Our own script unfolds their bands onto the host's. The masses missed our check against measured plasma energies: for 10 pairs of host and dopant, HSE06's median error was 32%, and the meta-GGAs' 19 to 34%. In HSE06, Mo in In₂O₃ got no mass, and counts as a miss. P in Ge was within 1%, Sn in In₂O₃ about 10% too light, C in GaAs 45% too heavy, and Nb in SrTiO₃ 65% too light. Two labs' masses for Al in ZnO themselves differ by a factor of 1.8. Between two shapes of cell, for 120 donors and acceptors in r²SCAN, the dopant's effect on the Fermi level differed by a median of 0.006 eV (2% of its depth), and for one in ten by over 0.04 eV (9%). Its effect on the mass differed by under 4% of the mass for nine in ten."], "members": [{"member": "2% of the Se sites (3.4×10²⁰ cm⁻³)", "note": "It takes the site Se 3a, beside 3 In (in its layer's upper half, along z).", "r²SCAN": 0.332, "TASK": 0.402, "LAK": 0.343}, {"member": "3.12% of the Se sites (5.3×10²⁰ cm⁻³)", "note": "It takes the site Se 3a, beside 3 In (in its layer's upper half, along z).", "HSE06": 0.344, "r²SCAN": 0.364, "TASK": 0.43, "LAK": 0.375}, {"member": "6.25% of the Se sites (1.1×10²¹ cm⁻³)", "note": "It takes the site Se 3a, beside 3 In (in its layer's upper half, along z). In HSE06 and TASK it has a moment. In TASK its carriers are neither clearly free nor clearly bound. In HSE06, TASK and LAK a band edge isn't well defined.", "r²SCAN": 0.423}], "agreement": {"margin": 0.03, "all methods": {"on_each_member's_sign": {"agree": 2, "disagree": 0}, "on_each_pair's_order": {"agree": 0, "disagree": 0, "too_close_to_tell": 1}}, "TASK against r²SCAN": {"on_each_member's_sign": {"agree": 2, "disagree": 0}, "on_each_pair's_order": {"agree": 0, "disagree": 0, "too_close_to_tell": 1}, "mean_difference": 0.068, "mean_absolute_difference_as_percent_of_the_mean_size": 19.5, "mean_absolute_difference_in_changes_between_members_as_percent_of_their_mean_size": 12.5}, "LAK against r²SCAN": {"on_each_member's_sign": {"agree": 2, "disagree": 0}, "on_each_pair's_order": {"agree": 1, "disagree": 0}, "mean_difference": 0.011, "mean_absolute_difference_as_percent_of_the_mean_size": 3.2, "mean_absolute_difference_in_changes_between_members_as_percent_of_their_mean_size": 0.0}}}, {"quantity": "the electrons' optical mass over that of the undoped host's rigid bands with as many, less one, in %", "methods_and_checks": ["Plane-wave PAW calculations in VASP 6.6.1 (our patched build) of ordered supercells with the undoped lattice, on r²SCAN's structures (with rVV10 in a layered host), with no spin–orbit coupling. Our own script unfolds their bands onto the host's. Between two shapes of cell, for 120 donors and acceptors in r²SCAN, the dopant's effect on the Fermi level differed by a median of 0.006 eV (2% of its depth), and for one in ten by over 0.04 eV (9%). Its effect on the mass differed by under 4% of the mass for nine in ten."], "members": [{"member": "2% of the Se sites (3.4×10²⁰ cm⁻³)", "note": "It takes the site Se 3a, beside 3 In (in its layer's upper half, along z).", "r²SCAN": 6.0, "TASK": 11.0, "LAK": 7.0}, {"member": "3.12% of the Se sites (5.3×10²⁰ cm⁻³)", "note": "It takes the site Se 3a, beside 3 In (in its layer's upper half, along z).", "HSE06": 4.0, "r²SCAN": 6.0, "TASK": 9.0, "LAK": 6.0}, {"member": "6.25% of the Se sites (1.1×10²¹ cm⁻³)", "note": "It takes the site Se 3a, beside 3 In (in its layer's upper half, along z). In HSE06 and TASK it has a moment. In TASK its carriers are neither clearly free nor clearly bound. In HSE06, TASK and LAK a band edge isn't well defined.", "r²SCAN": 5.0}], "agreement": {"margin": 8.0, "all methods": {"on_each_member's_sign": {"agree": 0, "disagree": 0, "too_close_to_tell": 2}, "on_each_pair's_order": {"agree": 0, "disagree": 0, "too_close_to_tell": 1}}, "TASK against r²SCAN": {"on_each_member's_sign": {"agree": 0, "disagree": 0, "too_close_to_tell": 2}, "on_each_pair's_order": {"agree": 0, "disagree": 0, "too_close_to_tell": 1}, "mean_difference": 4.0, "mean_absolute_difference_as_percent_of_the_mean_size": null, "mean_absolute_difference_in_changes_between_members_as_percent_of_their_mean_size": null}, "LAK against r²SCAN": {"on_each_member's_sign": {"agree": 0, "disagree": 0, "too_close_to_tell": 2}, "on_each_pair's_order": {"agree": 0, "disagree": 0, "too_close_to_tell": 1}, "mean_difference": 0.5, "mean_absolute_difference_as_percent_of_the_mean_size": null, "mean_absolute_difference_in_changes_between_members_as_percent_of_their_mean_size": null}}}, {"quantity": "the change in the gap once the lattice is free, in eV", "methods_and_checks": ["Plane-wave PAW calculations in VASP 6.6.1 (our patched build) of ordered supercells with the undoped lattice, on r²SCAN's structures (with rVV10 in a layered host), with no spin–orbit coupling. Our own script unfolds their bands onto the host's. None of these functionals has the carriers' dynamical screening, which narrows a real doped crystal's gap, and only the hybrid has part of their exchange. The gap's narrowing by carriers missed our check: for Si in β-Ga₂O₃ and Zn in GaAs, HSE06 gave only about 12% of that inferred from measurements, and the meta-GGAs about 5%. For 11 isovalent dopants in tetrahedral hosts and In₂O₃, HSE06's change of gap, with the lattice free, always had the measured sign, and a median error of 0.02 eV, or 18% (15 to 34% in the meta-GGAs). It missed our check on the differences between one host's dopants. The array's shape matters. For 147 dopants in two shapes of cell, scaled to one concentration, r²SCAN's change of gap differed by a median of 0.012 eV (28% of it), and for one in ten by over 0.04 eV, or more than its own size. The edges are the host's own, at Z and at Z, and each is the mean of any states that the dopant splits, at one k-point of the cell. Its own states, a split-off one or another valley may lie further into the gap. To that is added the undoped host's change of gap, in r²SCAN+rVV10, under the strain that would free the doped cell."], "members": [{"member": "3.12% of the Se sites (5.3×10²⁰ cm⁻³)", "note": "It takes the site Se 3a, beside 3 In (in its layer's upper half, along z).", "HSE06": -0.078, "r²SCAN": -0.061, "TASK": -0.075, "LAK": -0.075}, {"member": "6.25% of the Se sites (1.1×10²¹ cm⁻³)", "note": "It takes the site Se 3a, beside 3 In (in its layer's upper half, along z). In HSE06 and TASK it has a moment. In TASK its carriers are neither clearly free nor clearly bound. In HSE06, TASK and LAK a band edge isn't well defined.", "r²SCAN": -0.126}]}, {"quantity": "the lattice's mean linear strain over the dopants' density, in Å³", "methods_and_checks": ["r²SCAN+rVV10 in VASP 6.6.1 (our patched build): the stress of an ordered supercell, relaxed at the undoped lattice, over the host's stiffness. Against measured lattices, for 17 dopants in Si, Ge, diamond, GaAs, GaSb and two oxides, the median error in the strain over the dopants' density was 0.25 Å³, or 9%, with every sign right, which passed our check. In those oxides, Nb's in SrTiO₃ was 1% too large, and Sn's in In₂O₃ 37% too small. It has no layered host. "], "members": [{"member": "3.12% of the Se sites (5.3×10²⁰ cm⁻³)", "note": "It takes the site Se 3a, beside 3 In (in its layer's upper half, along z).", "r²SCAN+rVV10": 0.94}, {"member": "6.25% of the Se sites (1.1×10²¹ cm⁻³)", "note": "It takes the site Se 3a, beside 3 In (in its layer's upper half, along z). In HSE06 and TASK it has a moment. In TASK its carriers are neither clearly free nor clearly bound. In HSE06, TASK and LAK a band edge isn't well defined.", "r²SCAN+rVV10": 0.36}]}, {"quantity": "the strain across c over the dopants' density, in Å³", "methods_and_checks": ["r²SCAN+rVV10 in VASP 6.6.1 (our patched build): the stress of an ordered supercell, relaxed at the undoped lattice, over the host's stiffness. Against measured lattices, for 17 dopants in Si, Ge, diamond, GaAs, GaSb and two oxides, the median error in the strain over the dopants' density was 0.25 Å³, or 9%, with every sign right, which passed our check. In those oxides, Nb's in SrTiO₃ was 1% too large, and Sn's in In₂O₃ 37% too small. It has no layered host. "], "members": [{"member": "3.12% of the Se sites (5.3×10²⁰ cm⁻³)", "note": "It takes the site Se 3a, beside 3 In (in its layer's upper half, along z).", "r²SCAN+rVV10": 2.93}, {"member": "6.25% of the Se sites (1.1×10²¹ cm⁻³)", "note": "It takes the site Se 3a, beside 3 In (in its layer's upper half, along z). In HSE06 and TASK it has a moment. In TASK its carriers are neither clearly free nor clearly bound. In HSE06, TASK and LAK a band edge isn't well defined.", "r²SCAN+rVV10": 0.46}]}, {"quantity": "the strain along c over the dopants' density, in Å³", "methods_and_checks": ["r²SCAN+rVV10 in VASP 6.6.1 (our patched build): the stress of an ordered supercell, relaxed at the undoped lattice, over the host's stiffness. Against measured lattices, for 17 dopants in Si, Ge, diamond, GaAs, GaSb and two oxides, the median error in the strain over the dopants' density was 0.25 Å³, or 9%, with every sign right, which passed our check. In those oxides, Nb's in SrTiO₃ was 1% too large, and Sn's in In₂O₃ 37% too small. It has no layered host. "], "members": [{"member": "3.12% of the Se sites (5.3×10²⁰ cm⁻³)", "note": "It takes the site Se 3a, beside 3 In (in its layer's upper half, along z).", "r²SCAN+rVV10": -3.03}, {"member": "6.25% of the Se sites (1.1×10²¹ cm⁻³)", "note": "It takes the site Se 3a, beside 3 In (in its layer's upper half, along z). In HSE06 and TASK it has a moment. In TASK its carriers are neither clearly free nor clearly bound. In HSE06, TASK and LAK a band edge isn't well defined.", "r²SCAN+rVV10": 0.17}]}]}